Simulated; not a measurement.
{"formula": "Pb2As2O5", "space_group": "P2_1/c", "property": "phonon spectrum", "method": {"name": "harmonic phonons by finite displacements in r²SCAN", "program": "The DFT code for the forces and phonopy 4.13 for the interpolation, with our own scripts for the force constants and sums", "known_error": "In our tests of r²SCAN on insulators without moments, the highest optical frequency at Γ, without any longitudinal shift, was typically 1.3% from the measured one (91 crystals) and the entropy at 298 K 1.2% (62), with nine in ten within about 6 and 4%, but one soft polar mode was 30% too low."}, "notes": ["The force constants are from frozen waves at 8 distinct wavevectors, on a superlattice that is at least 11 Å across.", "The LO–TO splitting is from Born charges and ε∞ found by perturbation theory with r²SCAN.", "The optical frequencies at Γ are without the shift of the longitudinal modes.", "The sums over the modes are given whether or not the crystal survives to each temperature, and leave out anharmonicity and thermal expansion.", "An instability between the calculated wavevectors could be missed, as could a weak one to a uniform strain.", "The Debye temperature is that of a Debye spectrum with the same mean frequency, and can lie far from the usual one, which rests on the sound waves.", "The dispersion's lines are in the reciprocal axes of the conventional cell, and run from Γ up to the wave that doubles the primitive cell. A point with * is interpolated, which is least sure for the lowest branches, and can make a real mode imaginary. At ζ = 0 the longitudinal modes have their shift for that direction. Only the lowest and the highest modes are listed, and … stands for the rest.", "Wavevectors q are in the reciprocal axes of the conventional cell.", "The vibrations are calculated without spin–orbit coupling, which can shift them with such heavy atoms.", "The remaining notes are on the crystal's structure and ground state.", "The gap in r²SCAN is typically 20 to 30% too narrow, by our tests.", "With spin–orbit coupling a gap in r²SCAN is usually too narrow, so it needn't be nearer the real one than the gap without."], "caution": "The crystal's structure or ground state is in some doubt; see the notes after the results.", "values": {"has_imaginary_modes": false, "highest_frequency_cm-1": 762, "optical_frequencies_at_gamma_cm-1": [26, 31, 38, 45, 46, 48, 50, 53, 57, 58, 62, 63, 66, 66, 67, 73, 73, 79, 80, 80, 81, 86, 86, 89, 92, 104, 105, 109, 111, 112, 115, 117, 122, 127, 136, 137, 139, 140, 143, 145, 150, 171, 174, 180, 181, 186, 188, 189, 196, 198, 198, 212, 215, 216, 218, 218, 225, 250, 263, 271, 274, 305, 313, 314, 317, 341, 350, 351, 354, 360, 362, 386, 387, 400, 402, 404, 415, 422, 425, 430, 458, 484, 487, 499, 502, 547, 557, 567, 597, 599, 610, 611, 633, 633, 642, 649, 655, 717, 725, 734, 747, 748, 750, 750, 759], "highest_longitudinal_frequency_at_gamma_cm-1": 762, "frequencies_at_zone_boundary_cm-1": {"q = (0, 0, 1/2)": [20, 20, 22, 22, 37, 37, 44, 44, 48, 48, 53, 53, 56, 56, 63, 63, 71, 71, 73, 73, 76, 76, 84, 84, 87, 87, 90, 90, 105, 105, 114, 114, 115, 115, 119, 119, 130, 130, 136, 136, 143, 143, 148, 148, 177, 177, 178, 178, 188, 188, 196, 196, 197, 197, 212, 212, 218, 218, 220, 220, 256, 256, 274, 274, 309, 309, 318, 318, 345, 345, 350, 350, 375, 375, 377, 377, 406, 406, 414, 414, 419, 419, 457, 457, 489, 489, 502, 502, 552, 552, 598, 598, 609, 609, 633, 633, 646, 646, 656, 656, 721, 721, 741, 741, 754, 754, 755, 755], "q = (1/2, 0, 0)": [29, 30, 32, 34, 35, 38, 40, 42, 47, 51, 52, 56, 57, 59, 59, 61, 68, 68, 72, 76, 77, 80, 80, 82, 88, 89, 90, 93, 100, 107, 108, 108, 109, 120, 123, 123, 125, 131, 136, 137, 145, 145, 151, 160, 170, 174, 182, 182, 183, 186, 188, 192, 201, 209, 211, 212, 216, 221, 222, 225, 260, 263, 264, 280, 308, 312, 315, 317, 348, 349, 352, 353, 363, 364, 374, 388, 389, 407, 413, 419, 425, 442, 442, 455, 489, 494, 498, 502, 557, 562, 563, 589, 604, 608, 617, 621, 627, 628, 666, 693, 723, 732, 741, 742, 747, 753, 759, 760], "q = (1/2, 0, 1/2)": [32, 32, 34, 34, 37, 37, 43, 43, 47, 47, 51, 51, 57, 57, 58, 58, 68, 68, 75, 75, 78, 78, 80, 80, 88, 88, 93, 93, 103, 103, 106, 106, 114, 114, 124, 124, 130, 130, 138, 138, 143, 143, 154, 154, 175, 175, 179, 179, 185, 185, 191, 191, 203, 203, 212, 212, 220, 220, 224, 224, 259, 259, 273, 273, 310, 310, 316, 316, 348, 348, 350, 350, 368, 368, 374, 374, 402, 402, 417, 417, 427, 427, 449, 449, 491, 491, 501, 501, 557, 557, 582, 582, 606, 606, 619, 619, 628, 628, 676, 676, 729, 729, 744, 744, 753, 753, 756, 756], "q = (0, 1/2, 1/2)": [36, 36, 40, 40, 42, 42, 48, 48, 50, 50, 55, 55, 60, 60, 63, 63, 67, 67, 70, 70, 75, 75, 79, 79, 84, 84, 89, 89, 105, 105, 111, 111, 118, 118, 124, 124, 133, 133, 137, 137, 140, 140, 156, 156, 181, 181, 182, 182, 186, 186, 196, 196, 202, 202, 209, 209, 225, 225, 234, 234, 270, 270, 275, 275, 312, 312, 323, 323, 347, 347, 354, 354, 369, 369, 378, 378, 399, 399, 403, 403, 429, 429, 438, 438, 492, 492, 497, 497, 557, 557, 562, 562, 623, 623, 624, 624, 654, 654, 658, 658, 718, 718, 738, 738, 751, 751, 755, 755], "q = (1/2, 1/2, 0)": [36, 36, 42, 42, 47, 47, 49, 49, 51, 51, 55, 55, 57, 57, 59, 59, 68, 68, 69, 69, 70, 70, 76, 76, 80, 80, 88, 88, 108, 108, 111, 111, 119, 119, 124, 124, 131, 131, 141, 141, 147, 147, 152, 152, 171, 171, 184, 184, 189, 189, 194, 194, 202, 202, 213, 213, 218, 218, 244, 244, 265, 265, 281, 281, 308, 308, 319, 319, 347, 347, 359, 359, 372, 372, 373, 373, 395, 395, 409, 409, 425, 425, 445, 445, 491, 491, 500, 500, 556, 556, 568, 568, 607, 607, 608, 608, 665, 665, 672, 672, 717, 717, 743, 743, 747, 747, 751, 751], "q = (1/2, 1/2, 1/2)": [38, 38, 38, 38, 48, 48, 50, 50, 54, 54, 55, 55, 56, 56, 59, 59, 66, 66, 70, 70, 71, 71, 74, 74, 83, 83, 87, 87, 112, 112, 112, 112, 118, 118, 122, 122, 135, 135, 136, 136, 148, 148, 149, 149, 175, 175, 181, 181, 189, 189, 194, 194, 206, 206, 211, 211, 220, 220, 242, 242, 264, 264, 281, 281, 312, 312, 316, 316, 347, 347, 358, 358, 374, 374, 374, 374, 396, 396, 402, 402, 432, 432, 442, 442, 491, 491, 500, 500, 561, 561, 563, 563, 606, 606, 609, 609, 669, 669, 669, 669, 716, 716, 743, 743, 747, 747, 751, 751], "q = (0, 1/2, 0)": [38, 38, 41, 41, 44, 44, 46, 46, 53, 53, 54, 54, 57, 57, 62, 62, 66, 66, 72, 72, 76, 76, 78, 78, 82, 82, 90, 90, 108, 108, 111, 111, 119, 119, 120, 120, 134, 134, 135, 135, 147, 147, 154, 154, 172, 172, 184, 184, 187, 187, 198, 198, 199, 199, 212, 212, 222, 222, 236, 236, 269, 269, 275, 275, 314, 314, 322, 322, 344, 344, 358, 358, 366, 366, 380, 380, 395, 395, 412, 412, 425, 425, 438, 438, 492, 492, 497, 497, 557, 557, 562, 562, 622, 622, 626, 626, 654, 654, 659, 659, 717, 717, 741, 741, 747, 747, 756, 756]}, "dispersion_cm-1": {"(ζ, 0, 0)": {"ζ = 0": [0, 0, 0, 26, 31, 38, 45, 46, 48, 50, 53, 58, 58, 62, 63, 66, 67, "…", 747, 748, 750, 759, 761], "ζ = 1/4*": [17, 19, 28, 32, 32, 38, 42, 44, 46, 49, 51, 56, 59, 59, 62, 63, "…", 744, 748, 752, 759, 761], "ζ = 1/2": [29, 30, 31, 34, 35, 39, 40, 42, 47, 51, 52, 56, 57, 59, 59, "…", 742, 747, 753, 759, 760]}, "(0, ζ, 0)": {"ζ = 0": [0, 0, 0, 26, 31, 38, 45, 46, 48, 50, 54, 57, 58, 63, 63, 66, 66, "…", 748, 749, 750, 755, 759], "ζ = 1/4*": [23, 26, 30, 34, 40, 43, 43, 48, 48, 50, 53, 53, 56, 60, 63, 65, "…", 745, 746, 753, 754, 757], "ζ = 1/2": [38, 38, 41, 41, 44, 44, 46, 46, 53, 53, 54, 54, 57, 57, 62, 62, 66, 66, 72, 72, 76, 76, 78, 78, 82, 82, 90, 90, 108, 108, "…", 659, 659, 717, 717, 741, 741, 747, 747, 756, 756]}, "(0, 0, ζ)": {"ζ = 0": [0, 0, 0, 26, 31, 38, 45, 46, 48, 50, 53, 57, 58, 62, 63, 66, 67, "…", 747, 748, 750, 757, 759], "ζ = 1/4*": [11, 12, 20, 25, 28, 41, 45, 46, 48, 49, 51, 57, 57, 59, 63, "…", 745, 750, 752, 756, 758], "ζ = 1/2": [20, 20, 22, 22, 37, 37, 44, 44, 48, 48, 53, 53, 56, 56, 63, 63, 71, 71, 73, 73, 76, 76, 84, 84, 87, 87, 90, 90, 105, 105, "…", 656, 656, 721, 721, 741, 741, 754, 754, 755, 755]}}, "density_of_states": {"bin_width_cm-1": 40, "percent_of_modes": [4, 17, 10, 9, 8, 7, 4, 4, 4, 5, 5, 1, 4, 2, 2, 4, 3, 1, 6, 0]}, "mean_frequency_cm-1": 285, "mean_frequency_by_element_cm-1": {"Pb": 78, "As": 234, "O": 388}, "debye_temperature_of_the_mean_frequency_K": 547, "widest_gap_cm-1": 45, "branch_groups": [{"branches": 44, "range_cm-1": [0, 160], "kinetic_energy_percent": {"Pb": 51, "As": 26, "O": 23}}, {"branches": 20, "range_cm-1": [170, 284], "kinetic_energy_percent": {"O": 60, "As": 32}}, {"branches": 4, "range_cm-1": [305, 323], "kinetic_energy_percent": {"O": 89, "As": 10}}, {"branches": 16, "range_cm-1": [341, 462], "kinetic_energy_percent": {"O": 88, "As": 11}}, {"branches": 4, "range_cm-1": [484, 502], "kinetic_energy_percent": {"O": 77, "As": 23}}, {"branches": 12, "range_cm-1": [547, 694], "kinetic_energy_percent": {"O": 85, "As": 15}}, {"branches": 8, "range_cm-1": [715, 762], "kinetic_energy_percent": {"O": 88, "As": 12}}], "zero_point_energy_meV_per_atom": 53.0, "vibrational_free_energy_meV_per_atom": {"50 K": 52, "100 K": 48, "200 K": 31, "298 K": 5, "600 K": -111, "1000 K": -322}, "vibrational_entropy_J_per_K_mol_atoms": {"50 K": 4.7, "100 K": 11.1, "200 K": 21.2, "298 K": 28.8, "600 K": 44.3, "1000 K": 56.6}, "isochoric_heat_capacity_J_per_K_mol_atoms": {"50 K": 6.8, "100 K": 11.8, "200 K": 17.5, "298 K": 20.4, "600 K": 23.5, "1000 K": 24.4}, "isochoric_specific_heat_at_298_K_J_per_g_K": 0.286, "mean_on_site_force_constant_N_per_m": {"Pb": 111, "As": 399, "O": 184}, "rms_displacement_along_one_axis_at_298_K_Å": {"Pb": 0.114, "As": 0.105, "O": 0.13}, "rms_displacement_along_one_axis_at_0_K_Å": {"Pb": 0.037, "As": 0.042, "O": 0.066}, "rms_displacement_by_axis_at_298_K_Å": {"Pb": {"a": 0.118, "b": 0.116, "c": 0.112}, "As": {"a": 0.107, "b": 0.106, "c": 0.098}, "O": {"a": 0.132, "b": 0.131, "c": 0.131}}}, "structure": {"cell": {"a": 8.614, "b": 5.729, "c": 13.716, "beta": 109.21}, "sites": [["Pb", "4e", 0.1424, 0.1583, 0.1192], ["Pb", "4e", 0.3476, 0.6591, 0.2979], ["As", "4e", 0.1164, 0.127, 0.3699], ["As", "4e", 0.3858, 0.6296, 0.0638], ["O", "4e", 0.0707, 0.0002, 0.6989], ["O", "4e", 0.1802, 0.61, 0.9665], ["O", "4e", 0.2364, 0.0466, 0.2922], ["O", "4e", 0.3452, 0.6658, 0.647], ["O", "4e", 0.379, 0.1201, 0.6384]], "relaxed_in": "r²SCAN", "starting_structure": "a measured one from the Crystallography Open Database"}, "ground_state": {"method": "r²SCAN", "program": "dft", "energy_above_hull_meV_per_atom": 0, "magnetic_order": "none"}, "notes_on_the_results": {"notes": ["The zone's boundary is listed only where a wave doubles the cell. The softest mode there has 70% of its kinetic energy on Pb, 18% on As and 12% on O, and moves the atoms mostly along b.", "The remaining notes are on the crystal's structure and ground state.", "The ground state's band edges weren't searched for again with spin–orbit coupling, so its gap with that may be too wide."]}, "run_times": {"this_property": ["r²SCAN single point, 246 runs: from 15 s (36 atoms, 32 k-points) to 2.0 min (72 atoms, 16 k-points) on 16 vCPUs, summing to 4.3 h.", "r²SCAN DFPT permittivity and Born charges with their ground state (36 atoms, 18 k-points, further k-points of its own for the field's response): 2.3 min on 4 vCPUs (Intel Xeon 6975P-C).", "phonopy, phonon spectrum and thermal properties from given force constants (36 atoms): 23 s on 4 vCPUs (Intel Xeon).", "phonopy, phonon density of states from given force constants (36 atoms): 4 s on 4 vCPUs (AMD EPYC).", "phonopy, phonon dispersion from given force constants (36 atoms): 3 s on 4 vCPUs (Intel Xeon).", "Together these used 69 vCPU-hours."]}}